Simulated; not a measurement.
{"formula": "Ru2VSi", "space_group": "Fm-3m", "property": "magnetic order and moments", "units": {"net spin moment": "μB per formula unit", "spin moment of V": "μB"}, "notes": ["An atom's calculated moment is the spin within a sphere whose radius is about 0.4 of its shortest bond. That isn't what is measured: in an ionic crystal it leaves out part of the ion's spin, a tenth in one test. So no difference from a measured moment is worked out.", "A ground state's magnetic order is among collinear orders.", "A ground state's net spin moment is of the spins alone.", "A ground state's spin moment of V is of the spin within an atomic sphere.", "A hybrid's magnetic order is among a few collinear orders from r²SCAN's search.", "The starting structure is a calculated one from the Materials Project, with 4 atoms in the primitive cell.", "Each ground state has the lowest of a few collinear magnetic orders, which needn't be the real crystal's.", "A method without structure_from relaxed the crystal itself. Its time sums all of its runs on this crystal, with any search of magnetic orders. A method with structure_from starts from that ground state, whose runs its time leaves out, and so does one with relaxed_again_from, which then relaxes the crystal by its own method. Runs on elements and free atoms, which many crystals share, are mostly left out too. Machines differ, so like runs' times can differ severalfold. K-points are counted before symmetry."], "calculated": {"the local density approximation": [{"method": "LDA", "program": "our DFT code", "qualified_as": {"net spin moment": "in its own antiferromagnetic order"}, "values": {"magnetic order": "antiferromagnetic", "net spin moment": 0.0, "spin moment of V": 0.6}, "vCPU_hours": 0.3, "longest_run": "Our DFT code, LDA single point (16 atoms, 216 k-points, spin-polarised, light settings): 39 s on 4 vCPUs (Intel Xeon)"}], "GGAs": [{"method": "AM05", "program": "VASP 6.6.1", "qualified_as": {"net spin moment": "in its own antiferromagnetic order"}, "values": {"magnetic order": "antiferromagnetic", "net spin moment": 0.0, "spin moment of V": 0.68}}, {"method": "BLYP", "program": "our DFT code", "qualified_as": {"net spin moment": "in its own antiferromagnetic order"}, "values": {"magnetic order": "antiferromagnetic", "net spin moment": 0.0, "spin moment of V": 0.87}, "vCPU_hours": 0.53, "longest_run": "Our DFT code, BLYP relaxation (8 atoms, 2,048 k-points, spin-polarised, 4 steps): 49 s on 16 vCPUs (Intel Xeon)"}, {"method": "PBE", "program": "VASP 6.6.1", "qualified_as": {"net spin moment": "in its own antiferromagnetic order"}, "values": {"magnetic order": "antiferromagnetic", "net spin moment": 0.0, "spin moment of V": 0.81}}, {"method": "PBE", "program": "our DFT code", "qualified_as": {"net spin moment": "in its own antiferromagnetic order"}, "values": {"magnetic order": "antiferromagnetic", "net spin moment": 0.0, "spin moment of V": 0.82}, "vCPU_hours": 0.31, "longest_run": "Our DFT code, PBE single point (8 atoms, 2,048 k-points, spin-polarised): 65 s on 4 vCPUs (Intel Xeon)"}, {"method": "PBEsol", "program": "our DFT code", "qualified_as": {"net spin moment": "in its own antiferromagnetic order"}, "values": {"magnetic order": "antiferromagnetic", "net spin moment": 0.0, "spin moment of V": 0.74}, "vCPU_hours": 0.27, "longest_run": "Our DFT code, PBEsol single point (8 atoms, 2,048 k-points, spin-polarised): 23 s on 4 vCPUs (AMD EPYC)"}, {"method": "PBEsol", "program": "VASP 6.6.1", "qualified_as": {"net spin moment": "in its own antiferromagnetic order"}, "values": {"magnetic order": "antiferromagnetic", "net spin moment": 0.0, "spin moment of V": 0.74}}, {"method": "revPBE", "program": "our DFT code", "qualified_as": {"net spin moment": "in its own antiferromagnetic order"}, "values": {"magnetic order": "antiferromagnetic", "net spin moment": 0.0, "spin moment of V": 0.85}, "vCPU_hours": 0.28, "longest_run": "Our DFT code, revPBE single point (8 atoms, 2,048 k-points, spin-polarised): 29 s on 4 vCPUs (AMD EPYC)"}, {"method": "RPBE", "program": "our DFT code", "qualified_as": {"net spin moment": "in its own antiferromagnetic order"}, "values": {"magnetic order": "antiferromagnetic", "net spin moment": 0.0, "spin moment of V": 0.86}, "vCPU_hours": 0.38, "longest_run": "Our DFT code, RPBE single point (8 atoms, 2,048 k-points, spin-polarised): 53 s on 4 vCPUs (Intel Xeon)"}], "GGAs with dispersion forces": [{"method": "BEEF-vdW", "program": "VASP 6.6.1", "qualified_as": {"net spin moment": "in its own antiferromagnetic order"}, "values": {"magnetic order": "antiferromagnetic", "net spin moment": 0.0, "spin moment of V": 0.86}}, {"method": "optB86b-vdW", "program": "VASP 6.6.1", "qualified_as": {"net spin moment": "in its own antiferromagnetic order"}, "values": {"magnetic order": "antiferromagnetic", "net spin moment": 0.0, "spin moment of V": 0.79}}, {"method": "optB88-vdW", "program": "VASP 6.6.1", "qualified_as": {"net spin moment": "in its own antiferromagnetic order"}, "values": {"magnetic order": "antiferromagnetic", "net spin moment": 0.0, "spin moment of V": 0.83}}, {"method": "PBE+D3", "program": "our DFT code", "qualified_as": {"net spin moment": "in its own antiferromagnetic order"}, "values": {"magnetic order": "antiferromagnetic", "net spin moment": 0.0, "spin moment of V": 0.78}, "vCPU_hours": 0.36, "longest_run": "Our DFT code, PBE+D3 single point (16 atoms, 216 k-points, spin-polarised, light settings): 41 s on 4 vCPUs (Intel Xeon)"}, {"method": "rev-vdW-DF2", "program": "VASP 6.6.1", "qualified_as": {"net spin moment": "in its own antiferromagnetic order"}, "values": {"magnetic order": "antiferromagnetic", "net spin moment": 0.0, "spin moment of V": 0.79}}, {"method": "revPBE+D3", "program": "our DFT code", "qualified_as": {"net spin moment": "in its own antiferromagnetic order"}, "values": {"magnetic order": "antiferromagnetic", "net spin moment": 0.0, "spin moment of V": 0.77}, "vCPU_hours": 0.4, "longest_run": "Our DFT code, revPBE+D3 relaxation (4 atoms, 16×16×16 k-mesh, spin-polarised, 4 steps): 32 s on 4 vCPUs (Intel Xeon)"}, {"method": "rVV10", "program": "VASP 6.6.1", "qualified_as": {"net spin moment": "in its own antiferromagnetic order"}, "values": {"magnetic order": "antiferromagnetic", "net spin moment": 0.0, "spin moment of V": 0.79}}, {"method": "vdW-DF-cx", "program": "VASP 6.6.1", "qualified_as": {"net spin moment": "in its own antiferromagnetic order"}, "values": {"magnetic order": "antiferromagnetic", "net spin moment": 0.0, "spin moment of V": 0.77}}, {"method": "vdW-DF2", "program": "VASP 6.6.1", "qualified_as": {"magnetic order": "undecided", "net spin moment": "in its own antiferromagnetic order"}, "values": {"magnetic order": "antiferromagnetic", "net spin moment": 0.0, "spin moment of V": 0.87}}, {"method": "vdW-DF3-opt2", "program": "VASP 6.6.1", "qualified_as": {"net spin moment": "in its own antiferromagnetic order"}, "values": {"magnetic order": "antiferromagnetic", "net spin moment": 0.0, "spin moment of V": 0.78}}], "meta-GGAs": [{"method": "LAK", "program": "VASP 6.6.1", "qualified_as": {"net spin moment": "in its own antiferromagnetic order"}, "values": {"magnetic order": "antiferromagnetic", "net spin moment": 0.0, "spin moment of V": 0.99}}, {"method": "MS2", "program": "VASP 6.6.1", "qualified_as": {"net spin moment": "in its own antiferromagnetic order"}, "notes": ["In our tests on magnetic metals, MS2's runs in VASP on one structure settled in states up to 0.17 eV per atom apart."], "values": {"magnetic order": "antiferromagnetic", "net spin moment": 0.0, "spin moment of V": 0.85}}, {"method": "OFR2", "program": "VASP 6.6.1", "qualified_as": {"magnetic order": "undecided", "net spin moment": "in its own antiferromagnetic order"}, "values": {"magnetic order": "antiferromagnetic", "net spin moment": 0.0, "spin moment of V": 0.84}}, {"method": "revTPSS", "program": "VASP 6.6.1", "qualified_as": {"net spin moment": "in its own antiferromagnetic order"}, "values": {"magnetic order": "antiferromagnetic", "net spin moment": 0.0, "spin moment of V": 0.8}}, {"method": "r²SCAN", "program": "our DFT code", "qualified_as": {"magnetic order": "undecided", "net spin moment": "in its own antiferromagnetic order"}, "notes": ["In our tests r²SCAN made most magnetic metals' net moments too large, a few by over half. A weak moment can be several times too large, and even a large one may not be real."], "values": {"magnetic order": "antiferromagnetic", "net spin moment": 0.0, "spin moment of V": 0.94}, "vCPU_hours": 0.38, "longest_run": "Our DFT code, r²SCAN single point (8 atoms, 432 k-points, spin-polarised, light settings): 32 s on 4 vCPUs (Intel Xeon)"}, {"method": "r²SCAN", "program": "VASP 6.6.1", "qualified_as": {"magnetic order": "undecided", "net spin moment": "in its own antiferromagnetic order"}, "notes": ["In our tests r²SCAN made most magnetic metals' net moments too large, a few by over half. A weak moment can be several times too large, and even a large one may not be real."], "values": {"magnetic order": "antiferromagnetic", "net spin moment": 0.0, "spin moment of V": 0.94}}, {"method": "r²SCAN", "program": "ABINIT 10.8.3", "qualified_as": {"magnetic order": "undecided", "net spin moment": "in its own antiferromagnetic order"}, "notes": ["In our tests r²SCAN made most magnetic metals' net moments too large, a few by over half. A weak moment can be several times too large, and even a large one may not be real."], "values": {"magnetic order": "antiferromagnetic", "net spin moment": 0.0, "spin moment of V": 0.92}}, {"method": "r²SCAN+D3", "program": "our DFT code", "qualified_as": {"net spin moment": "in its own antiferromagnetic order"}, "notes": ["In our tests, without D3, r²SCAN made most magnetic metals' net moments too large, a few by over half. A weak moment can be several times too large, and even a large one may not be real."], "values": {"magnetic order": "antiferromagnetic", "net spin moment": 0.0, "spin moment of V": 0.92}, "vCPU_hours": 0.52, "longest_run": "Our DFT code, r²SCAN+D3 single point (16 atoms, 216 k-points, spin-polarised, light settings): 51 s on 4 vCPUs (Intel Xeon)"}, {"method": "r²SCAN+D4", "program": "our DFT code", "qualified_as": {"magnetic order": "undecided", "net spin moment": "in its own antiferromagnetic order"}, "notes": ["In our tests, without D4, r²SCAN made most magnetic metals' net moments too large, a few by over half. A weak moment can be several times too large, and even a large one may not be real."], "values": {"magnetic order": "antiferromagnetic", "net spin moment": 0.0, "spin moment of V": 0.93}, "vCPU_hours": 0.35, "longest_run": "Our DFT code, r²SCAN+D4 single point (16 atoms, 216 k-points, spin-polarised, light settings): 27 s on 4 vCPUs (AMD EPYC)"}, {"method": "r²SCAN+rVV10", "program": "our DFT code", "qualified_as": {"magnetic order": "undecided", "net spin moment": "in its own antiferromagnetic order"}, "notes": ["In our tests, without rVV10, r²SCAN made most magnetic metals' net moments too large, a few by over half. A weak moment can be several times too large, and even a large one may not be real."], "values": {"magnetic order": "antiferromagnetic", "net spin moment": 0.0, "spin moment of V": 0.93}, "vCPU_hours": 0.54, "longest_run": "Our DFT code, r²SCAN+rVV10 single point (8 atoms, 432 k-points, spin-polarised, light settings): 31 s on 4 vCPUs (Intel Xeon)"}, {"method": "SCAN", "program": "VASP 6.6.1", "qualified_as": {"magnetic order": "undecided", "net spin moment": "in its own antiferromagnetic order"}, "values": {"magnetic order": "antiferromagnetic", "net spin moment": 0.0, "spin moment of V": 0.9}}], "hybrid functionals": [{"method": "B3LYP", "program": "our DFT code", "qualified_as": {"magnetic order": "its energy against the other sort of order wasn't established", "net spin moment": "in its own antiferromagnetic order"}, "values": {"magnetic order": "antiferromagnetic", "net spin moment": 0.0, "spin moment of V": 1.04}, "vCPU_hours": 4.1, "longest_run": "Our DFT code, B3LYP relaxation (8 atoms, 216 k-points, spin-polarised, 5 steps): 4.4 min on 16 vCPUs (AMD EPYC)"}, {"method": "HSE06", "program": "our DFT code", "qualified_as": {"net spin moment": "in its own antiferromagnetic order"}, "notes": ["In a magnetic alloy or element, HSE06 has several states of the d orbitals, and one of lower symmetry may lie below this one. In our tests in HSE06 one did in four of eight such metals, by 0.04 to 0.21 eV per atom. Opposed spins can themselves lower the symmetry and reach such a state, so the difference between the two orders may be off by as much."], "values": {"magnetic order": "antiferromagnetic", "net spin moment": 0.0, "spin moment of V": 1.05}, "vCPU_hours": 3.1, "longest_run": "Our DFT code, HSE06 relaxation (8 atoms, 216 k-points, spin-polarised, 4 steps): 3.6 min on 16 vCPUs (AMD EPYC)"}, {"method": "HSE06+D3", "program": "our DFT code", "qualified_as": {"net spin moment": "in its own antiferromagnetic order"}, "notes": ["In a magnetic alloy or element, HSE06+D3 has several states of the d orbitals, and one of lower symmetry may lie below this one. In our tests in HSE06 one did in four of eight such metals, by 0.04 to 0.21 eV per atom. Opposed spins can themselves lower the symmetry and reach such a state, so the difference between the two orders may be off by as much."], "values": {"magnetic order": "antiferromagnetic", "net spin moment": 0.0, "spin moment of V": 1.02}, "vCPU_hours": 5.7, "longest_run": "Our DFT code, HSE06+D3 relaxation (8 atoms, 216 k-points, spin-polarised, 5 steps): 9.8 min on 16 vCPUs (AMD EPYC)"}, {"method": "HSEsol", "program": "our DFT code", "qualified_as": {"net spin moment": "in its own antiferromagnetic order"}, "notes": ["In a magnetic alloy or element, HSEsol has several states of the d orbitals, and one of lower symmetry may lie below this one. In our tests in HSE06 one did in four of eight such metals, by 0.04 to 0.21 eV per atom. Opposed spins can themselves lower the symmetry and reach such a state, so the difference between the two orders may be off by as much."], "values": {"magnetic order": "antiferromagnetic", "net spin moment": 0.0, "spin moment of V": 1.03}, "vCPU_hours": 3.7, "longest_run": "Our DFT code, HSEsol relaxation (8 atoms, 216 k-points, spin-polarised, 5 steps): 5.6 min on 16 vCPUs (AMD EPYC)"}, {"method": "PBE0", "program": "our DFT code", "qualified_as": {"magnetic order": "its energy against the other sort of order wasn't established", "net spin moment": "in its own antiferromagnetic order"}, "values": {"magnetic order": "antiferromagnetic", "net spin moment": 0.0, "spin moment of V": 1.04}, "vCPU_hours": 5.1, "longest_run": "Our DFT code, PBE0 single point (8 atoms, 245 k-points, spin-polarised): 7.5 min on 16 vCPUs (Intel Xeon)"}, {"method": "r²SCAN0", "program": "our DFT code", "qualified_as": {"magnetic order": "its energy against the other sort of order wasn't established", "net spin moment": "in its own antiferromagnetic order"}, "values": {"magnetic order": "antiferromagnetic", "net spin moment": 0.0, "spin moment of V": 1.08}, "vCPU_hours": 5.0, "longest_run": "Our DFT code, r²SCAN0 relaxation (4 atoms, 432 k-points, spin-polarised, 5 steps): 4.2 min on 16 vCPUs (AMD EPYC)"}, {"method": "r²SCANh", "program": "our DFT code", "qualified_as": {"net spin moment": "in its own antiferromagnetic order"}, "notes": ["In a magnetic alloy or element, r²SCANh has several states of the d orbitals, and one of lower symmetry may lie below this one. In our tests in HSE06 one did in four of eight such metals, by 0.04 to 0.21 eV per atom. Opposed spins can themselves lower the symmetry and reach such a state, so the difference between the two orders may be off by as much."], "values": {"magnetic order": "antiferromagnetic", "net spin moment": 0.0, "spin moment of V": 1.01}, "vCPU_hours": 3.1, "longest_run": "Our DFT code, r²SCANh relaxation (8 atoms, 216 k-points, spin-polarised, 4 steps): 3.3 min on 16 vCPUs (AMD EPYC)"}]}, "without_a_value": [{"methods": ["PBE+U in our DFT code"], "why": "Our set-up doesn't run it: PBE+U's Hubbard U and elements' energies were fitted to oxides, and don't hold in an alloy."}, {"methods": ["r²SCAN-L in VASP"], "why": "It gave no result. The electrons settled in another state when the bands were calculated."}]}